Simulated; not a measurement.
{"formula": "Cs2CrTiS4", "space_group": "Fddd", "property": "effective masses", "method": {"name": "r²SCAN+rVV10 without spin–orbit coupling or phonons, as the bare bands' conductivity masses, averaged over each edge's carriers at 300 K", "program": "The DFT code and BoltzTraP2 26.3.1", "known_error": "We have no test on magnets or on bands as narrow as its holes', whose masses depend strongly on the functional, and whose real carriers often hop as small polarons."}, "notes": ["A carrier's mass is the harmonic mean over directions.", "The distance to the next band is the least at one k-point, among the states within 0.1 eV of the edge.", "A density-of-states mass is that of one band with both spins which would hold as many carriers.", "The moments are held in their order, which a real crystal may have lost at 300 K. Another order, even of nearly the same energy, can halve or double a heavy mass.", "Values are capped at 50 mₑ. A heavier mass is only rough, and the interpolation's noise can make it far too light.", "Coordinates of k are in the reciprocal axes of the conventional cell.", "The remaining notes are on the crystal's structure and ground state.", "Without a U, the gap in r²SCAN+rVV10 of a compound with moments on an open d shell can be several times too narrow.", "r²SCAN+rVV10 can choose the wrong magnetic order, or give one to a crystal that really has none."], "caution": "Some of these results are doubtful; see the notes after them.", "values": {"electron_mass_mₑ": 1.8, "electron_masses_by_direction_mₑ": {"along a": 1.3, "along c": 1.8, "along b": 3.1}, "electron_density_of_states_mass_mₑ": 1.3, "effective_density_of_conduction_states_at_300_K_per_cm3": 3.6e+19, "conduction_bottom_at": "Γ", "distance_to_the_next_conduction_band_of_its_spin_eV": 0.07, "distance_to_the_conduction_bottom_of_the_other_spin_eV": 0.43, "hole_mass_mₑ": 6.2, "hole_masses_by_direction_mₑ": {"along a": 2.2, "along b": 31, "along c": "over 50"}, "hole_density_of_states_mass_mₑ": 8.5, "effective_density_of_valence_states_at_300_K_per_cm3": 6.2e+20, "valence_top_at": "zone-boundary point k = (0.5, 0.5, 0.5)", "distance_to_the_next_valence_band_of_its_spin_eV": 0.0, "distance_to_the_valence_top_of_the_other_spin_eV": 1.68}, "structure": {"origin_choice": 2, "cell": {"a": 5.883, "b": 14.037, "c": 23.831}, "sites": [["Cs", "16g", 0.125, 0.125, 0.3], ["Cr", "8a", 0.125, 0.125, 0.125], ["Ti", "8b", 0.125, 0.125, 0.625], ["S", "32h", 0.1182, 0.2785, 0.8268]], "relaxed_in": "r²SCAN+rVV10", "starting_structure": "a calculated one from the Alexandria database"}, "ground_state": {"method": "r²SCAN+rVV10", "program": "dft", "energy_above_hull_meV_per_atom": 58, "magnetic_order": "ferromagnetic", "kind_of_order_is_decided_in_this_method": false}, "notes_on_the_results": {"notes": ["Holes, whose edge lies at the zone-boundary point k = (0.5, 0.5, 0.5): 2.25 mₑ along a, 30.9 along b and 250 along c, with a harmonic mean of 6.25. Their density-of-states mass, that of one band with both spins which would hold as many carriers as all their valleys do, is 8.49 mₑ. Two bands of one spin meet at the edge, to within 5 meV. The other spin's edge lies about 1.68 eV lower.", "HSE06 puts the conduction bottom near k = (0.33, 1, 1), so the electrons' masses may differ from these.", "The gap of these bands, 0.32 eV, is well under HSE06's, 1.67, but HSE06 can overstate the gaps of such compounds, so either may be the nearer.", "The real crystal may be a metal, without these band edges.", "The remaining notes are on the crystal's structure and ground state.", "The magnetic order is undecided, since the lowest states are too close to rank with confidence.", "The gap depends on the order: in r²SCAN+rVV10 and on the same k-points, another state, with opposed spins and no net moment, has a gap that is 0.11 eV wider."]}, "run_times": {"this_property": ["r²SCAN+rVV10 single point with band energies, 5 runs (16 atoms, 80 k-points, spin-polarised): from 24 s (bands at 206 k-points) to 39 s (bands at 47 k-points) on 16 vCPUs, summing to 2.9 min.", "BoltzTraP2, band interpolation and Boltzmann transport (16 atoms, 8 bands, 250 irreducible k-points): 4 s on 4 vCPUs (AMD EPYC).", "Together these used 46 vCPU-minutes."]}}